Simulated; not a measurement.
{"formula": "BaDy2MnO5", "space_group": "Pnma", "property": "orbital make-up of the electronic states", "method": {"name": "r²SCAN+U (U = 1.7 eV on Mn), with Löwdin's projections of the states", "program": "our DFT code", "known_error": "In our tests on eleven compounds of Cr to Ni, VASP's U, which acts on other orbitals than our DFT code's, gave the d states 1 to 9 points more of the valence edge, in one made the lowest empty state another band's, and moved the d states' centre up by up to 0.4 eV and the anion's p down by up to 0.6 in the five where those were compared, while another choice of orbitals often changes a share by 10 to 60% of itself."}, "notes": ["Our DFT code projects the states on free atoms' orbitals, made orthogonal by Löwdin's method, and our own script averages over energy, so counts and shares are approximate.", "A shell's centre is the mean energy of the middle 80% of its filled states, over all its element's atoms, and its marks are the means around their 10% and 90% points. Its count includes its share of the bonds, so a formally empty shell has one too.", "What a shell has below the lowest energy that is counted, as in the 2s bands of N, O and F, is left out, so its count can be short.", "Energies are from the valence-band top, and states are counted down to −12 eV, or −17 for Ba 5p. A shell may have gaps between its marks, so its centre is a mean and needn't be a level. Weight in a distant band can pull a mark far out, and the centre too.", "The U lowers the filled states of the shell that it acts on and raises the empty ones, so these figures depend on its size.", "The shares of the highest filled and the lowest empty state are means over any states that are degenerate with them. Those within 0.3 eV can differ, since a flatter band nearby can outweigh that state.", "The rest of the states lies in shells that aren't named, such as most elements' outer s, or in no orbital, as between the atoms. Most metals' empty p shells aren't projected on, so their neighbours' counts and shares take in part of that weight.", "The empty d shell of Ba is projected on for the shares, and not for the counts.", "The d shells of Ba and Dy are wide enough to take in part of the neighbours' states, so their weight in the filled states can be too high.", "These states are calculated without spin–orbit coupling, which would split Ba 5p.", "The remaining notes are on the crystal's structure and ground state.", "Dy is calculated as trivalent, with its 4f electrons held in the core, so their moment and levels are left out. Its PAW file is pslibrary's, regenerated with an added f projector that was set by agreement with VASP.", "In our tests on oxides of divalent Mn or Ni, the gap in r²SCAN with a U was mostly too narrow, by up to 1.8 eV.", "r²SCAN+U can choose the wrong magnetic order, or give one to a crystal that really has none."], "values": {"filled_shells": {"Ba 5p": {"electrons_per_atom": 5.9, "centre_eV": -12.92, "lower_mark_eV": -13.1, "upper_mark_eV": -12.3}, "Dy 5d": {"electrons_per_atom": 1.3, "centre_eV": -4.19, "lower_mark_eV": -5.4, "upper_mark_eV": -2.6}, "Mn 3d": {"electrons_per_atom": 5.2, "centre_eV": -3.21, "lower_mark_eV": -5.2, "upper_mark_eV": -0.7}, "O 2p": {"electrons_per_atom": 5.1, "centre_eV": -3.56, "lower_mark_eV": -5.1, "upper_mark_eV": -2.0}}, "shares_within_0.3_eV_of_the_valence_band_top_percent": {"Mn 3d": 48, "O 2p": 43, "Dy 5d": 3, "the rest": 5}, "shares_within_0.3_eV_of_the_conduction_band_bottom_percent": {"Dy 5d": 41, "Ba 5d": 24, "Mn 3d": 17, "O 2p": 9, "the rest": 8}, "shares_of_the_highest_filled_state_percent": {"O 2p": 47, "Mn 3d": 46, "Dy 5d": 3, "the rest": 3}, "shares_of_the_lowest_empty_state_percent": {"Dy 5d": 44, "Ba 5d": 24, "Mn 3d": 15, "O 2p": 9, "the rest": 8}}, "structure": {"cell": {"a": 12.4, "b": 5.75, "c": 7.126}, "sites": [["Ba", "4c", 0.1006, 0.25, 0.0819], ["Dy", "4c", 0.2066, 0.25, 0.6243], ["Dy", "4c", 0.4257, 0.25, 0.9012], ["Mn", "4c", 0.3479, 0.25, 0.3087], ["O", "4c", 0.3989, 0.25, 0.5786], ["O", "8d", 0.0649, 0.4991, 0.6639], ["O", "8d", 0.2243, -0.0007, 0.3624]], "relaxed_in": "r²SCAN+U (U = 1.7 eV on Mn)", "starting_structure": "a measured one from the Crystallography Open Database"}, "ground_state": {"method": "r²SCAN+U", "program": "our DFT code", "energy_above_hull_meV_per_atom": 0, "magnetic_order_without_4f_moments": "antiferromagnetic"}, "notes_on_the_results": {"notes": ["The highest energy at which Ba 5p holds most of the states is −12.65 eV, and the next band begins 6.60 eV above that.", "The remaining notes are on the crystal's structure and ground state.", "In rougher runs, whose k-points may differ, another magnetic order lies level with the one that is given, and has a gap in r²SCAN+U that is about 0.3 eV wider."]}, "run_times": {"this_property": ["Our DFT code, r²SCAN+U single point with density of states, 2 runs (36 atoms, 60 k-points, 400-point k-mesh for the density of states, spin-polarised): 9.5 to 11 min each on 16 vCPUs (AMD EPYC).", "Of these, the runs added for the analysis of the shells (methods run: r²SCAN+U) used 2.5 vCPU-hours.", "Of these, the runs added for the analysis of the band edges (methods run: r²SCAN+U) used 2.9 vCPU-hours.", "A calculation may also rest on runs that weren't added for it."]}}